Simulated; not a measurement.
{"formula": "Ni31Si12", "space_group": "P321", "property": "the elastic constants, and the bulk, shear and Young's moduli", "method": {"name": "small strains, starting from the crystal as relaxed in rev-vdW-DF2", "program": "VASP 6.6.1", "run_in": "rev-vdW-DF2", "as_run": ["VASP strained the relaxed crystal, in rev-vdW-DF2."], "in_general": "The cell is strained slightly along each independent direction, its atoms are relaxed, and the elastic constants are read from the stresses, in the ground state's own method and magnetic order. The moduli are Hill's means for a dense polycrystal at 0 K. They say how a perfect crystal gives at first, and nothing of when it yields or breaks. Our DFT code, VASP or ABINIT gives the forces and stresses, and our own scripts fit the constants to them. Outside our DFT code they also relax the atoms, and they correct VASP's stress for its cutoff."}, "notes": ["VASP strained the relaxed crystal, in rev-vdW-DF2."], "structure": {"cell": {"a": 6.645, "c": 12.235}, "sites": [["Ni", "1a", 0, 0, 0], ["Ni", "2c", 0, 0, 0.403], ["Ni", "2d", "1/3", "2/3", 0.067], ["Ni", "2d", "1/3", "2/3", 0.573], ["Ni", "6g", 0.0338, 0.3576, 0.1951], ["Ni", "6g", 0.0373, 0.7025, 0.6977], ["Ni", "6g", 0.0611, 0.6923, 0.9036], ["Ni", "6g", 0.0783, 0.4113, 0.4046], ["Si", "2c", 0, 0, 0.2074], ["Si", "2d", "1/3", "2/3", 0.2739], ["Si", "2d", "1/3", "2/3", 0.7755], ["Si", "3e", 0.3513, 0, 0], ["Si", "3f", 0.6811, 0, 0.5]], "relaxed_in": "rev-vdW-DF2", "starting_structure": "a measured one from the Crystallography Open Database"}, "values": {"bulk_modulus_in_GPa": null, "shear_modulus_in_GPa": null, "Young's_modulus_in_GPa": null}, "notes_on_the_results": {"notes": ["Stiffness: no result. A strained cell's calculation didn't finish."]}, "run_times": {"this_calculation": ["The learned potential PET-OMat, finite-difference Hessian to precondition DFT's relaxation, 2 runs (43 atoms): 24 to 26 s each on 4 vCPUs (AMD EPYC).", "VASP, rev-vdW-DF2 relaxation in a fixed cell for the elastic constants (43 atoms, 405 k-points, 9 steps): 12 h on 32 vCPUs (AMD EPYC).", "VASP, rev-vdW-DF2 relaxation in a fixed cell for the elastic constants, unfinished (43 atoms, 405 k-points): 16 h on 32 vCPUs (Intel Xeon).", "Together these used 884 vCPU-hours."]}}